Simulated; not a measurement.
{"formula": "Hf4SnAsN2", "space_group": "P-6m2", "property": "Bader charges", "method": {"name": "r²SCAN, with Bader's analysis of the density", "program": "our DFT code", "known_error": "In our tests on over 100 crystals, our DFT code's and VASP's mean charges of an element differed by 0.01 e in the median, and by about 0.3 e at most, in perchlorates, where our DFT code's match a calculation with all the electrons."}, "notes": ["Sites are numbered by element in the order of the structure's list, and are given only where an element's atoms differ by 0.05 e or more.", "A Bader charge is not an oxidation state: in a salt it's usually smaller, and in an alloy it also counts how the atoms share the space.", "Our own script averages the atoms' charges, and gives any maximum of the density on a bond between two like atoms of a non-metal or metalloid to those atoms.", "Electrons between the atoms, as in an electride, count as an atom's unless the density has a maximum there.", "The values leave out spin–orbit coupling."], "values": {"mean_charges_e": {"Hf": 1.65, "Sn": -1.07, "As": -1.51, "N": -2.02}, "charges_of_unlike_sites_e": {"Hf1": 1.76, "Hf2": 1.55}, "mean_basin_volumes_Å3": {"Hf": 13.4, "Sn": 27.1, "As": 21.9, "N": 12.6}}, "structure": {"cell": {"a": 3.347, "c": 13.174}, "sites": [["Hf", "2g", 0, 0, 0.3584], ["Hf", "2h", "1/3", "2/3", 0.1758], ["Sn", "1a", 0, 0, 0], ["As", "1d", "1/3", "2/3", 0.5], ["N", "2i", "2/3", "1/3", 0.2669]], "relaxed_in": "r²SCAN", "starting_structure": "a calculated one from the Open Quantum Materials Database"}, "ground_state": {"method": "r²SCAN", "program": "our DFT code", "energy_above_hull_meV_per_atom": 118, "magnetic_order": "none"}, "run_times": {"this_property": ["Our DFT code, r²SCAN single point with Bader charges (8 atoms, 900 k-points): 56 s on 4 vCPUs (Intel Xeon)."]}}